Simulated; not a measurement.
{"material": "Cd(0001) on NbB(010) (CrB structure)", "family": "metal films on borides", "design": {"metal": "Cd(0001)", "substrate": "NbB(010)"}, "interface": "Cd(0001) on NbB(010) (CrB structure)", "metal_structure": "hcp", "model": "A clean film on a clean face, at 0 K. It is strained to a common cell with at least six of its atoms to a layer, and never to a smaller one or a multiple of that, even where the two lattices match, so it usually meets the face at many different sites. The work of adhesion is the work to part them, or twice the metal's surface energy if that is less. The contact angle follows from it by the Young–Dupré equation.", "method": "r²SCAN+rVV10 with PAW at 450 eV, in the DFT code. The learned potential PET-MAD searched for the face's reconstruction and the film's placing, and DFT relaxed the lowest that it found, with the ceramic's lower half held and the film's outer layers rigid. There is no dipole correction. Each material's crystal and surface energy, and an insulator's band edges, were calculated once beforehand, and aren't among this design's timed runs.", "check_against_measurements": {"summary": "The work of adhesion was compared with published wetting, mostly read at second hand (Samsonov 1973, Passerone 2006 and 2007, and others). Nearly all is of liquid drops, whose works were divided by 0.78, the median ratio of the liquids' measured tensions to the calculated surface energies. On 18 pairs, changes were 1.21 J/m² off, against 1.36 for predicting none. All 18 were calculated to wet fully, though 13 were measured at over 90°, perhaps on oxidised faces. Each value is then twice the metal's surface energy, whatever the substrate. With one disputed pair, Cu on TiB₂, the method is no better than predicting no change. The height is unchecked. Those pairs are all on TiB₂, ZrB₂ and HfB₂, so the other borides are unchecked, as are films of Sb, Bi and compounds.", "properties": {"work of adhesion": {"bar": "missed, with an error in a change of 1.21 J/m² where at most 0.45 was allowed, and 55% of signs right where 80% were needed", "least_change_taken_as_resolved": "1.3 J/m²"}}}, "known_limit": "The work to part is the strained film's, while the metal's surface energy is the unstrained one. The contact angle, the cap on the work of adhesion and any interface energy therefore mix the two, and may be biased where the strain changes the film's area by over 5%, as it does in this cell. The size of that bias wasn't calculated.", "caution": "Some of these results are doubtful; see the notes after them.", "work_of_adhesion_J_per_m2": 0.92, "work_to_part_J_per_m2": 2.86, "work_to_part_before_sides_relax_J_per_m2": 3.46, "work_to_part_by_PET_MAD_J_per_m2": 2.44, "given_back_as_sides_relax_J_per_m2": {"film": 0.54, "ceramic": 0.05}, "contact_angle_degrees": 0, "metal_surface_energy_J_per_m2": 0.46, "ceramic_surface_energy_mean_of_both_faces_J_per_m2": 3.72, "first_layer_above_highest_ceramic_atom_angstrom": 2.54, "first_layer_to_nearest_ceramic_atom": {"Cd–Nb": {"least_angstrom": 2.92, "mean_angstrom": 3.2, "film_atoms": 15, "film_atoms_near_the_least": 10, "near_means_within_angstrom": 0.35}, "Cd–B": {"least_angstrom": 2.79, "mean_angstrom": 3.57, "film_atoms": 15, "film_atoms_near_the_least": 10, "near_means_within_angstrom": 0.35}}, "in_the_top_angstrom_of_a_cell_of_the_bare_face": "1 Nb and 1 B", "area_angstrom2": 104.2, "film_principal_strains": [-0.0292, -0.0629], "angle_as_laid_between_film_shortest_in_plane_bond_and_face_shortest_repeat_degrees": 27.5, "k_mesh": [3, 3, 1], "crystals": ["NbB is indexed in Cmcm, with a = 3.293 Å, b = 8.729 Å, c = 3.163 Å, as DFT relaxed it. It started from the Crystallography Open Database's entry 1511254, which PET-MAD relaxed first."], "structure_relaxed_by_PET_MAD": {"cell_angstrom": [[-3.293, -9.489, 0.0], [9.879, -3.163, 0.0], [0.0, 0.0, 29.707]], "elements": ["Nb", "Nb", "Nb", "Nb", "Nb", "Nb", "Nb", "Nb", "Nb", "Nb", "B", "B", "B", "B", "B", "B", "B", "B", "B", "B", "B", "B", "B", "B", "B", "B", "B", "B", "B", "B", "Nb", "Nb", "Nb", "Nb", "Nb", "Nb", "Nb", "Nb", "Nb", "Nb", "Nb", "Nb", "Nb", "Nb", "Nb", "Nb", "Nb", "Nb", "Nb", "Nb", "B", "B", "B", "B", "B", "B", "B", "B", "B", "B", "B", "B", "B", "B", "B", "B", "B", "B", "B", "B", "Nb", "Nb", "Nb", "Nb", "Nb", "Nb", "Nb", "Nb", "Nb", "Nb", "Cd", "Cd", "Cd", "Cd", "Cd", "Cd", "Cd", "Cd", "Cd", "Cd", "Cd", "Cd", "Cd", "Cd", "Cd", "Cd", "Cd", "Cd", "Cd", "Cd", "Cd", "Cd", "Cd", "Cd", "Cd", "Cd", "Cd", "Cd", "Cd", "Cd", "Cd", "Cd", "Cd", "Cd", "Cd", "Cd", "Cd", "Cd", "Cd", "Cd", "Cd", "Cd", "Cd", "Cd", "Cd", "Cd", "Cd", "Cd", "Cd", "Cd", "Cd", "Cd", "Cd", "Cd", "Cd", "Cd", "Cd", "Cd", "Cd", "Cd"], "positions_angstrom": [[6.586, -7.118, 5.5], [3.293, -7.118, 5.5], [0.0, -7.118, 5.5], [6.586, -3.955, 5.5], [3.293, -3.955, 5.5], [0.0, -3.955, 5.5], [3.293, -10.28, 5.5], [0.0, -10.28, 5.5], [0.0, -0.792, 5.5], [6.586, -10.28, 5.5], [4.94, -8.698, 6.255], [1.646, -8.698, 6.255], [-1.647, -8.698, 6.255], [4.94, -5.536, 6.255], [1.646, -5.536, 6.255], [-1.647, -5.536, 6.255], [4.94, -2.373, 6.255], [1.646, -2.373, 6.255], [8.233, -5.536, 6.255], [4.94, -11.861, 6.255], [4.94, -7.117, 7.205], [1.647, -7.117, 7.205], [-1.646, -7.117, 7.205], [4.94, -3.954, 7.205], [1.647, -3.954, 7.205], [8.233, -7.117, 7.205], [1.647, -10.28, 7.205], [1.647, -0.791, 7.205], [8.233, -3.954, 7.205], [4.94, -10.28, 7.205], [6.586, -8.698, 7.985], [3.293, -8.698, 7.985], [-0.0, -8.698, 7.985], [6.586, -5.535, 7.985], [3.293, -5.535, 7.985], [0.0, -5.535, 7.985], [6.586, -2.372, 7.985], [3.293, -2.372, 7.985], [0.0, -2.372, 7.985], [6.586, -11.861, 7.985], [4.941, -7.114, 9.817], [1.639, -7.12, 9.826], [-1.649, -7.117, 9.836], [4.951, -3.946, 9.831], [1.646, -3.95, 9.815], [8.232, -7.108, 9.824], [1.649, -10.277, 9.842], [1.644, -0.783, 9.84], [8.233, -3.948, 9.848], [4.938, -10.283, 9.84], [6.587, -8.695, 10.595], [3.288, -8.697, 10.604], [-0.001, -8.694, 10.621], [6.592, -5.53, 10.614], [3.292, -5.533, 10.574], [-0.0, -5.533, 10.595], [6.591, -2.37, 10.634], [3.301, -2.368, 10.595], [-0.007, -2.368, 10.607], [6.583, -11.858, 10.629], [6.589, -7.109, 11.549], [3.286, -7.115, 11.536], [-0.001, -7.11, 11.564], [6.591, -3.953, 11.582], [3.3, -3.954, 11.537], [0.002, -3.951, 11.543], [3.293, -10.278, 11.577], [0.002, -10.272, 11.568], [-0.002, -0.79, 11.579], [6.584, -10.273, 11.57], [4.946, -8.666, 12.345], [1.652, -8.685, 12.392], [-1.648, -8.683, 12.392], [4.916, -5.552, 12.342], [1.662, -5.522, 12.34], [-1.647, -5.508, 12.351], [4.928, -2.374, 12.387], [1.66, -2.395, 12.334], [8.239, -5.554, 12.405], [4.948, -11.855, 12.418], [3.188, -0.932, 14.385], [3.216, -4.004, 14.451], [6.397, -4.095, 14.384], [10.063, -4.11, 14.406], [3.346, -7.018, 14.466], [6.385, -7.144, 14.455], [8.188, -5.617, 16.093], [0.166, -4.002, 14.434], [1.464, -8.71, 16.105], [3.406, -10.107, 14.402], [6.607, -10.042, 14.432], [0.022, -6.923, 14.374], [1.708, -11.855, 16.184], [4.993, -11.917, 15.942], [8.259, -11.681, 16.116], [1.454, -2.921, 17.162], [2.975, -5.462, 17.03], [5.496, -5.984, 18.567], [8.6, -6.315, 18.837], [1.358, -7.343, 18.797], [4.106, -8.163, 17.22], [6.958, -8.338, 17.107], [9.847, -8.641, 17.046], [-0.396, -10.108, 18.374], [2.477, -10.204, 18.651], [5.363, -10.378, 18.664], [8.248, -10.408, 18.802], [4.024, -3.352, 18.788], [6.998, -3.506, 18.367], [6.62, -13.157, 18.24], [2.88, -2.351, 21.422], [4.197, -4.881, 21.422], [7.051, -5.092, 21.422], [9.905, -5.303, 21.422], [2.661, -7.201, 21.422], [5.515, -7.412, 21.422], [8.369, -7.622, 21.422], [1.343, -4.67, 21.422], [1.124, -9.52, 21.422], [3.978, -9.731, 21.422], [6.832, -9.942, 21.422], [-0.193, -6.99, 21.422], [2.441, -12.051, 21.422], [5.295, -12.262, 21.422], [8.149, -12.472, 21.422], [1.417, -3.054, 24.207], [2.734, -5.584, 24.207], [5.588, -5.795, 24.207], [8.442, -6.006, 24.207], [1.197, -7.904, 24.207], [4.051, -8.114, 24.207], [6.905, -8.325, 24.207], [9.759, -8.536, 24.207], [-0.34, -10.223, 24.207], [2.514, -10.434, 24.207], [5.368, -10.645, 24.207], [8.222, -10.856, 24.207], [4.271, -3.265, 24.207], [7.125, -3.476, 24.207], [6.686, -13.175, 24.207]]}, "structure_relaxed_by_DFT": {"cell_angstrom": [[-3.293, -9.489, 0.0], [9.879, -3.163, 0.0], [0.0, 0.0, 29.707]], "elements": ["Nb", "Nb", "Nb", "Nb", "Nb", "Nb", "Nb", "Nb", "Nb", "Nb", "B", "B", "B", "B", "B", "B", "B", "B", "B", "B", "B", "B", "B", "B", "B", "B", "B", "B", "B", "B", "Nb", "Nb", "Nb", "Nb", "Nb", "Nb", "Nb", "Nb", "Nb", "Nb", "Nb", "Nb", "Nb", "Nb", "Nb", "Nb", "Nb", "Nb", "Nb", "Nb", "B", "B", "B", "B", "B", "B", "B", "B", "B", "B", "B", "B", "B", "B", "B", "B", "B", "B", "B", "B", "Nb", "Nb", "Nb", "Nb", "Nb", "Nb", "Nb", "Nb", "Nb", "Nb", "Cd", "Cd", "Cd", "Cd", "Cd", "Cd", "Cd", "Cd", "Cd", "Cd", "Cd", "Cd", "Cd", "Cd", "Cd", "Cd", "Cd", "Cd", "Cd", "Cd", "Cd", "Cd", "Cd", "Cd", "Cd", "Cd", "Cd", "Cd", "Cd", "Cd", "Cd", "Cd", "Cd", "Cd", "Cd", "Cd", "Cd", "Cd", "Cd", "Cd", "Cd", "Cd", "Cd", "Cd", "Cd", "Cd", "Cd", "Cd", "Cd", "Cd", "Cd", "Cd", "Cd", "Cd", "Cd", "Cd", "Cd", "Cd", "Cd", "Cd"], "positions_angstrom": [[6.586, -7.118, 5.5], [3.293, -7.118, 5.5], [0.0, -7.118, 5.5], [6.586, -3.955, 5.5], [3.293, -3.955, 5.5], [0.0, -3.955, 5.5], [3.293, -10.28, 5.5], [0.0, -10.28, 5.5], [0.0, -0.792, 5.5], [6.586, -10.28, 5.5], [4.94, -8.698, 6.255], [1.646, -8.698, 6.255], [-1.647, -8.698, 6.255], [4.94, -5.536, 6.255], [1.646, -5.536, 6.255], [-1.647, -5.536, 6.255], [4.94, -2.373, 6.255], [1.646, -2.373, 6.255], [8.233, -5.536, 6.255], [4.94, -11.861, 6.255], [4.94, -7.117, 7.205], [1.647, -7.117, 7.205], [-1.646, -7.117, 7.205], [4.94, -3.954, 7.205], [1.647, -3.954, 7.205], [8.233, -7.117, 7.205], [1.647, -10.28, 7.205], [1.647, -0.791, 7.205], [8.233, -3.954, 7.205], [4.94, -10.28, 7.205], [6.586, -8.698, 7.985], [3.293, -8.698, 7.985], [0.0, -8.698, 7.985], [6.586, -5.535, 7.985], [3.293, -5.535, 7.985], [0.0, -5.535, 7.985], [6.586, -2.372, 7.985], [3.293, -2.372, 7.985], [0.0, -2.372, 7.985], [6.586, -11.861, 7.985], [4.94, -7.115, 9.853], [1.642, -7.121, 9.862], [-1.647, -7.115, 9.869], [4.949, -3.949, 9.866], [1.649, -3.954, 9.852], [8.233, -7.111, 9.861], [1.647, -10.278, 9.873], [1.646, -0.786, 9.874], [8.234, -3.952, 9.88], [4.938, -10.283, 9.873], [6.586, -8.694, 10.628], [3.286, -8.699, 10.641], [-0.003, -8.696, 10.657], [6.59, -5.531, 10.646], [3.294, -5.536, 10.612], [0.002, -5.534, 10.631], [6.59, -2.37, 10.665], [3.302, -2.37, 10.634], [-0.003, -2.371, 10.64], [6.586, -11.858, 10.662], [6.589, -7.109, 11.553], [3.29, -7.116, 11.544], [0.0, -7.112, 11.563], [6.59, -3.953, 11.574], [3.3, -3.956, 11.547], [0.001, -3.954, 11.549], [3.291, -10.276, 11.571], [0.002, -10.275, 11.568], [-0.002, -0.789, 11.575], [6.588, -10.273, 11.566], [4.947, -8.671, 12.376], [1.651, -8.686, 12.42], [-1.649, -8.682, 12.418], [4.92, -5.549, 12.374], [1.663, -5.532, 12.378], [-1.648, -5.51, 12.382], [4.927, -2.375, 12.415], [1.656, -2.4, 12.364], [8.237, -5.552, 12.422], [4.945, -11.848, 12.43], [3.183, -0.917, 14.372], [3.24, -4.021, 14.439], [6.48, -4.05, 14.359], [10.0, -4.081, 14.36], [3.358, -7.051, 14.452], [6.469, -7.136, 14.419], [8.178, -5.571, 16.12], [0.107, -3.99, 14.409], [1.481, -8.735, 16.08], [3.386, -10.165, 14.39], [6.595, -10.076, 14.43], [-0.004, -6.954, 14.381], [1.69, -11.88, 16.164], [5.016, -11.901, 16.005], [8.228, -11.756, 16.114], [1.437, -2.874, 17.021], [2.889, -5.507, 17.076], [5.473, -5.997, 18.571], [8.596, -6.347, 18.816], [1.319, -7.439, 18.756], [4.103, -8.177, 17.208], [6.945, -8.293, 17.159], [9.823, -8.635, 17.066], [-0.375, -10.117, 18.363], [2.503, -10.252, 18.624], [5.374, -10.414, 18.625], [8.245, -10.435, 18.768], [3.964, -3.373, 18.733], [6.965, -3.532, 18.371], [6.619, -13.191, 18.361], [2.883, -2.356, 21.38], [4.2, -4.886, 21.38], [7.054, -5.097, 21.38], [9.908, -5.308, 21.38], [2.664, -7.206, 21.38], [5.518, -7.417, 21.38], [8.372, -7.628, 21.38], [1.346, -4.676, 21.38], [1.127, -9.525, 21.38], [3.981, -9.736, 21.38], [6.835, -9.947, 21.38], [-0.19, -6.995, 21.38], [2.444, -12.056, 21.38], [5.298, -12.267, 21.38], [8.152, -12.477, 21.38], [1.42, -3.059, 24.165], [2.737, -5.589, 24.165], [5.591, -5.8, 24.165], [8.445, -6.011, 24.165], [1.2, -7.909, 24.165], [4.054, -8.12, 24.165], [6.908, -8.33, 24.165], [9.762, -8.541, 24.165], [-0.337, -10.228, 24.165], [2.517, -10.439, 24.165], [5.371, -10.65, 24.165], [8.225, -10.861, 24.165], [4.274, -3.27, 24.165], [7.128, -3.481, 24.165], [6.689, -13.18, 24.165]]}, "work_of_adhesion_is_capped": "The calculated work to part is larger than the metal's own work of cohesion, so the work of adhesion is the latter. The work to part is the interface's, and a margin of under about 0.1 J/m² doesn't settle which would break first.", "notes_on_the_results": {"warnings": ["The first layer's atoms have moved sideways against one another by 0.9 Å in rms, so that layer has turned or rearranged under the rest of the film, and the results are for that structure. In PET-MAD this placing takes 2.44 J/m² to part, against a median of 2.43 for all 16.", "In every placing that PET-MAD tried, some atom left its layer, so this interface is not abrupt."]}, "run_times": ["search of a film's placings with PET-MAD (140 atoms): 188 s on 16 vCPUs (AMD EPYC).", "r²SCAN+rVV10 relaxation of a slab, 6 runs (60 to 140 atoms): 64 to 2,662 s each on 16 vCPUs (AMD EPYC, Intel Xeon)."]}